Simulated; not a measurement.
{"formula": "CsLi2Cd2F7", "space_group": "Imm2", "property": "refractive index and optical absorption", "method": {"name": "r²SCAN by independent particles, moved to HSE06's gap, without excitons, local fields, phonons or spin–orbit coupling", "program": "dft", "known_error": "In our tests on 54 crystals with direct gaps over 1.2 eV, it missed the refractive index measured below the gap by 3% on average, while Abbe numbers were about a quarter too high, and absorption near the edge was often only half the measured."}, "notes": ["The onsets rest on HSE06's gap, which is too narrow in such halides, and leave out excitons, which lower a real edge and so take back part of that error. In our tests on five, that gap lay from 1.5 eV under the measured edge of absorption to 0.3 above it.", "The remaining notes are on the crystal's structure and ground state.", "The gap of a halide in r²SCAN is typically 25 to 35% too narrow, by our tests."], "values": {"refractive_index_at_long_wavelengths": 1.51, "electronic_permittivity": 2.29, "refractive_index_at_589_nm": 1.52, "birefringence_at_long_wavelengths": 0.001, "birefringence_at_589_nm": 0.001, "abbe_number": 75, "onset_of_direct_absorption_at_1_per_μm_eV": 6.98, "onset_above_band_gap_eV": 1.37, "onset_of_direct_absorption_at_10_per_μm_eV": 7.51, "direct_absorption_at_589_nm_per_μm": 0, "efficiency_of_an_ideal_solar_cell_0.5_μm_thick_by_direct_absorption_percent": 0.0}, "structure": {"cell": {"a": 4.395, "b": 17.784, "c": 4.414}, "sites": [["Cs", "2a", 0, 0, 0], ["Li", "4d", 0, 0.2502, 0.4796], ["Cd", "4d", 0, 0.3754, 0.9994], ["F", "2b", 0, 0.5, 0.0005], ["F", "4d", 0, 0.1338, 0.5011], ["F", "4d", 0, 0.2524, 0.0203], ["F", "4d", 0, 0.3667, 0.5007]], "relaxed_in": "r²SCAN", "starting_structure": "a calculated one from the Alexandria database"}, "ground_state": {"method": "r²SCAN", "program": "dft", "energy_above_hull_meV_per_atom": 80, "magnetic_order": "none"}, "notes_on_the_results": {"notes": ["Every transition is moved up by 1.38 eV, which makes the least direct gap 6.94 eV, as in HSE06. The band gap in HSE06 is 5.62 eV, and without phonons nothing is absorbed between the two.", "The transition across r²SCAN's least direct gap, at Γ, is allowed: its Kane energy 2|p|²/m is 1.85 eV, as a mean over polarisations (2.8 along a, 0.00 along b and 2.8 along c). That is summed over the 2 transitions within about 0.03 eV of the lowest.", "Some polarisation reaches 1 per μm at 6.96 eV, and at 7.09 eV all of them do, a spread of 0.13 eV. By axis, it is first reached at 6.96 eV along a, 7.09 eV along b and 6.97 eV along c.", "Up to 14 eV, the mean ε₂, smoothed by 0.1 eV, has peaks of 1.4 at 8.5 eV, 1.4 at 12.2 eV and 1.7 at 13.4 eV."]}, "run_times": {"this_property": ["HSE06 single point with band energies (12 atoms, 64 k-points, bands at 5 k-points): 24 s on 16 vCPUs (Intel Xeon).", "r²SCAN single point with independent-particle optics (12 atoms, 100 k-points, 50-point k-mesh for the optics, 92 bands, k·p interpolation between the k-points): 55 s on 4 vCPUs (Intel Xeon).", "r²SCAN single point with independent-particle optics (12 atoms, 100 k-points, 1 k-point for the optics, 26 empty bands): 21 s on 4 vCPUs (Intel Xeon).", "Together these used 11 vCPU-minutes."]}}